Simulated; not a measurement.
{"formula": "Ba4Bi3MnO12", "space_group": "Im-3m", "property": "magnetic ground state among collinear orders", "method": {"name": "r²SCAN", "program": "dft", "known_error": "On oxides and halides that come out as metals without a U in our tests, it told rightly whether a magnet has a net moment or is an antiferromagnet in 25 of 44, and gave moments to 32 of 38 that have no magnetic order. Its competing phases and elements may have used any of our builds. Put on one zero, their energies agreed within 0.13 meV per atom in nine of ten, but about one magnetic run in fifty ended in another state."}, "notes": ["The moments are spins alone, and a site's is that within a sphere whose radius is about 0.4 of its atom's shortest bond.", "The values with spin–orbit coupling rest on a further run, with no atom moved and the spins started along c. All the others leave it out.", "Plain r²SCAN's moments in the antiferromagnetic metals that we tested were about right where the measured ones are large, but 1 to 2 μB too high where those are about 2 μB or less. Plain r²SCAN also gives moments, small or large, to many metals that have no magnetic order.", "Without a U, r²SCAN can turn an insulating oxide or halide with moments into a metal."], "caution": "Some of these results are doubtful; see the notes after them.", "structure": {"cell": {"a": 8.495}, "sites": [["Ba", "8c", 0.25, 0.25, 0.25], ["Bi", "6b", 0, 0.5, 0.5], ["Mn", "2a", 0, 0, 0], ["O", "12d", 0.25, 0, 0.5], ["O", "12e", 0.2363, 0, 0]], "relaxed_in": "r²SCAN", "starting_structure": "a calculated one from the Alexandria database"}, "values": {"magnetic_order": "antiferromagnetic", "kind_of_order_is_decided_in_this_method": true, "net_moment_μB_per_formula_unit": 0.0, "site_moments_μB": {"Mn": [3.01, -3.01]}, "with_spin_orbit": {"sizes_of_spin_moments_μB": {"Mn": 3.01}}, "without_it_on_the_same_k_points": {"sizes_of_spin_moments_μB": {"Mn": 3.01}}, "list_of_orders": [{"order": "the ground state's order (spins opposed in all of the Mn–Mn pairs at 7.36 Å)", "energy_meV_per_magnetic_atom": -53}, {"order": "parallel spins", "energy_meV_per_magnetic_atom": 0}, {"order": "spins opposed in half of the Mn–Mn pairs at 7.36 Å", "energy_meV_per_magnetic_atom": 6.3}, {"order": "no moments", "energy_meV_per_magnetic_atom": 2852}]}, "ground_state": {"method": "r²SCAN", "program": "dft", "energy_above_hull_meV_per_atom": 70}, "notes_on_the_results": {"notes": ["By their coarse meshes of k-points, the list's energies can be several meV off.", "Spins are opposed in all of the Mn–Mn pairs at 7.36 Å and in none at 8.50 Å. The spins form alternating (100) layers, 4.2 Å apart. With its spins parallel, the net moment is 3.42 μB per formula unit, which counts the spin outside the spheres too.", "This is the lowest state found from eight collinear starts. The list's distances and energies, per Mn, are from rougher runs with fewer k-points, on the structure relaxed from parallel spins. With the two compared states relaxed and with the full k-points, this state lies 66 meV per Mn below parallel spins."]}}